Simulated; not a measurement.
{"formula": "Cs3PbGe2Br9", "space_group": "P-3m1", "property": "band gap", "method": {"name": "HSE06, without phonons or spin–orbit coupling, but for the values that name the coupling", "program": "dft", "known_error": "In our tests on 56 compounds of Tl, Pb or Bi, HSE06 without spin–orbit coupling missed the measured gap by 0.5 eV on average, and was usually too wide."}, "notes": ["The change that spin–orbit coupling makes to the gap is from HSE06 made self-consistent with it.", "If this is a halide perovskite, its gap with the coupling is far too narrow: in our tests by 0.5 eV with germanium, and in static cubic cells by 1.1 to 2.1 with tin and 1.5 with lead.", "The remaining notes are on the crystal's structure and ground state.", "The ground state's two gaps alone don't show whether spin–orbit coupling has inverted the bands."], "values": {"band_gap_eV": 1.27, "gap_type": "direct", "valence_top_at": "A", "conduction_bottom_at": "A", "least_direct_gap_eV": 1.27, "band_gap_with_spin_orbit_eV": 0.66, "least_direct_gap_with_spin_orbit_eV": 0.66}, "structure": {"cell": {"a": 7.94, "c": 9.739}, "sites": [["Cs", "1a", 0, 0, 0], ["Cs", "2d", "1/3", "2/3", 0.3289], ["Pb", "1b", 0, 0, 0.5], ["Ge", "2d", "1/3", "2/3", 0.8425], ["Br", "3e", 0.5, 0, 0], ["Br", "6i", 0.1732, 0.8268, 0.6761]], "relaxed_in": "r²SCAN+rVV10", "starting_structure": "a calculated one from the Alexandria database"}, "ground_state": {"method": "r²SCAN+rVV10", "program": "dft", "energy_above_hull_meV_per_atom": 18, "band_gap_eV": 0.97, "band_gap_with_spin_orbit_eV": 0.4, "magnetic_order": "none"}, "run_times": {"this_property": ["HSE06 single point with band energies, 2 runs (15 atoms, bands at 1 k-point): 20 s (9 k-points) and 44 s (36 k-points) on 16 vCPUs (Intel Xeon).", "HSE06 single point (15 atoms, 18 k-points): 17 s on 16 vCPUs (Intel Xeon).", "HSE06+SOC single point (15 atoms, 18 k-points): 2.7 min on 16 vCPUs (Intel Xeon).", "Together these used 65 vCPU-minutes."]}}